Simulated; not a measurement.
{"material": "amorphous Al₀.₇Ga₀.₃O₁.₅ on monolayer WSe₂", "family": "amorphous insulators on monolayer channels", "design": {"channel": "WSe2", "host": "Al", "guest": "Ga", "share": 0.3, "nitrogen": 0}, "what": "one periodic stack of amorphous Al₀.₇Ga₀.₃O₁.₅ and monolayer WSe₂, with two interfaces", "formula": "Al42Ga18W12H8O94Se24", "method": "A stack is periodic, with one perfect trigonal prismatic sheet of 12 formula units between the two faces of a film of the insulator. The film was melted and quenched alone by the learned potential PET-MAD, with every mass set to 25 u, and four hydrogens on each face, which extra anions balance (two H₂O in an oxide). Restraints kept it within 21 Å, the anions apart, and each hydrogen on an anion near its face. That potential, with D3's dispersion, laid the sheet on the film and set the stack's height. Then r²SCAN+rVV10 relaxed its atoms for up to about eight steps at Γ, and r²SCAN at one other k-point lined up the sheet and the film's middle by the potentials at their atoms. The insulator's edges are medians over 6 cells of the glass alone, which PET-MAD quenched and r²SCAN relaxed. They are from PBE0 with 1/ε∞ of exact exchange, in one snapshot of PET-MAD's zero-point and 300 K vibrations. The sheet is cut from the 2H crystal, as r²SCAN+rVV10 relaxes that. Its edges are the free sheet's in HSE06, each moved as spin–orbit coupling moves r²SCAN's. The code is our DFT code, but for the crystal, the spin–orbit shifts and the glass's ε∞, which are VASP's.", "check_against_measurements": {"summary": "This method failed its check, against 20 barriers for holes by photoemission on MoS₂ and WS₂ of one or more layers. A change of insulator was 1.31 eV off (root mean square), where 0.5 was allowed and predicting no change gives 1.28. The values were 1.0 eV off, and the worst, one each of TiO₂ and ZnO, 2.5 eV. Three changes of channel on silica were 0.95 eV off, against 0.57. Six conduction edges by internal photoemission were from 0.4 eV too low to 1.4 eV too high. These figures are from before hydrogen was tethered to the anions in the melt. The channel's gap, which the barrier for electrons subtracts, is unchecked, as are the density, the permittivity and the bonds.", "properties": {}}, "caveats": ["The barriers rest on the dipoles of the film's faces, which the potential and the assumed amount of hydrogen set, and the standard errors leave that out. The potential feels no long-range field, and nothing keeps a film unpolarised. So a stack's barriers are for the film's middle, between faces whose own can differ by 2 eV. An insulator that is grown on a sheet may meet it quite differently, and its screening of the sheet's gap isn't included.", "A stack has a gap if r²SCAN gives it over 0.3 eV at its one k-point. The others are averaged in, and the mean is unsound if they are the majority.", "By our own rule, a cell is partly crystallised if its cations' strongest Bragg peak is over half a perfect crystal's. Glassy ones have 0.15 to 0.4 of it, and some lie between.", "The hybrid's gaps of these glasses can miss those of real films by about 2 eV either way. Silica's is 9.9 eV against a measured 8.9 (Afanas'ev and Stesmans, 2000).", "The quick quench leaves defects in some films, such as molecules of water, or silicon with under four anions."], "this_stack": {"electron_barrier_ev": 0.183, "hole_barrier_ev": 4.265, "r2scan_gap_at_one_k_point_ev": 1.747}, "mean_of_all_stacks": {"electron_barrier_ev": 0.31, "hole_barrier_ev": 4.136, "percent_with_a_gap": 100.0}, "partly_crystallised": false, "strongest_bragg_peak_of_the_cations": 0.168, "closest_pair_across_without_hydrogen": {"atoms": "Se–O", "angstrom": 3.0}, "hydrogens_on_no_anion": 0, "oxygens_with_two_or_more_hydrogens": 0, "quench_ps": 15.0, "structure_from_learned_potential": {"lattice_angstrom": [[11.424, 0.0, 0.0], [-5.712, 9.894, 0.0], [0.0, 0.0, 26.711]], "sites_fractional": [["W", 0.1584, 0.6432, 0.0651], ["Se", 0.8244, 0.3098, 0.0024], ["Se", 0.8237, 0.3083, 0.126], ["W", 0.3244, 0.9764, 0.0656], ["Se", 0.9915, 0.6443, 0.003], ["Se", 0.9914, 0.6429, 0.127], ["W", 0.1573, 0.1427, 0.0655], ["Se", 0.825, 0.8103, 0.0028], ["Se", 0.8235, 0.8105, 0.1279], ["W", 0.3251, 0.4776, 0.0655], ["Se", 0.992, 0.1426, 0.0027], ["Se", 0.9906, 0.1433, 0.1274], ["W", 0.4917, 0.8103, 0.0651], ["Se", 0.1589, 0.4766, 0.0028], ["Se", 0.1571, 0.4762, 0.1273], ["W", 0.4914, 0.3109, 0.0652], ["Se", 0.1567, 0.9747, 0.0044], ["Se", 0.1574, 0.9765, 0.1281], ["W", 0.6579, 0.6443, 0.0652], ["Se", 0.324, 0.3101, 0.0035], ["Se", 0.3243, 0.3099, 0.1275], ["W", 0.824, 0.9766, 0.065], ["Se", 0.4914, 0.6434, 0.0028], ["Se", 0.4915, 0.6442, 0.1278], ["W", 0.6569, 0.1422, 0.0644], ["Se", 0.3249, 0.8105, 0.003], ["Se", 0.3246, 0.8096, 0.1276], ["W", 0.8242, 0.4766, 0.0647], ["Se", 0.4896, 0.1433, 0.0028], ["Se", 0.4919, 0.1441, 0.1272], ["W", 0.99, 0.8097, 0.0659], ["Se", 0.6576, 0.4775, 0.0027], ["Se", 0.6586, 0.4776, 0.1272], ["W", 0.9913, 0.3095, 0.0646], ["Se", 0.658, 0.9762, 0.0022], ["Se", 0.6576, 0.9771, 0.1273], ["Al", 0.4841, 0.3934, 0.5061], ["O", 0.6402, 0.4603, 0.8023], ["Al", 0.1462, 0.693, 0.6293], ["Al", 0.737, 0.1519, 0.6616], ["Al", 0.2899, 0.4591, 0.4598], ["O", 0.0279, 0.1107, 0.2627], ["O", 0.7746, 0.1625, 0.3638], ["O", 0.5674, 0.7363, 0.5976], ["Al", 0.7111, 0.635, 0.6959], ["Al", 0.6167, 0.1582, 0.3575], ["O", 0.8077, 0.9269, 0.3351], ["Al", 0.8235, 0.3312, 0.5635], ["Al", 0.1655, 0.1251, 0.6705], ["O", 0.8415, 0.4461, 0.2268], ["O", 0.1289, 0.3294, 0.436], ["Al", 0.2866, 0.156, 0.8578], ["O", 0.4835, 0.4771, 0.5637], ["O", 0.3724, 0.7591, 0.6552], ["Al", 0.4576, 0.1544, 0.6762], ["Al", 0.6681, 0.6211, 0.8122], ["O", 0.8466, 0.7982, 0.6692], ["O", 0.0395, 0.2338, 0.7937], ["O", 0.2573, 0.8287, 0.5906], ["O", 0.8909, 0.3887, 0.4383], ["O", 0.0414, 0.4342, 0.3437], ["O", 0.7024, 0.5486, 0.2943], ["O", 0.1482, 0.6293, 0.5093], ["O", 0.6165, 0.9953, 0.6382], ["Ga", 0.6958, 0.3123, 0.4654], ["O", 0.8505, 0.4887, 0.5236], ["Ga", 0.9573, 0.8363, 0.6096], ["O", 0.2891, 0.4188, 0.3547], ["O", 0.4954, 0.0106, 0.3319], ["O", 0.2138, 0.4623, 0.8096], ["O", 0.8331, 0.8112, 0.4728], ["O", 0.0656, 0.8947, 0.5367], ["O", 0.6505, 0.2398, 0.6782], ["O", 0.0033, 0.7939, 0.7666], ["O", 0.4262, 0.1443, 0.8369], ["Al", 0.4282, 0.9354, 0.6227], ["Al", 0.9791, 0.0225, 0.3171], ["Ga", 0.4127, 0.0093, 0.4421], ["Al", 0.8479, 0.5791, 0.5764], ["Ga", 0.3617, 0.6061, 0.3497], ["O", 0.382, 0.3855, 0.7483], ["O", 0.4244, 0.4531, 0.2443], ["O", 0.8536, 0.2309, 0.6117], ["Al", 0.1623, 0.9461, 0.7692], ["O", 0.6272, 0.5639, 0.4904], ["O", 0.806, 0.9998, 0.5537], ["O", 0.2773, 0.9376, 0.3934], ["O", 0.0037, 0.1408, 0.367], ["Al", 0.0036, 0.2487, 0.7314], ["O", 0.7541, 0.7146, 0.8645], ["O", 0.7132, 0.4591, 0.426], ["Al", 0.1323, 0.4903, 0.5481], ["Al", 0.0562, 0.8013, 0.2956], ["O", 0.3866, 0.9746, 0.6831], ["O", 0.0874, 0.0243, 0.6157], ["Ga", 0.5112, 0.1352, 0.5435], ["O", 0.4025, 0.8465, 0.4616], ["Al", 0.1377, 0.6189, 0.3162], ["O", 0.0959, 0.4269, 0.7125], ["O", 0.3321, 0.4721, 0.6409], ["Ga", 0.8542, 0.589, 0.2588], ["O", 0.1071, 0.005, 0.7175], ["Al", 0.5047, 0.7082, 0.7513], ["O", 0.4892, 0.9311, 0.5565], ["Ga", 0.6342, 0.9179, 0.5803], ["Ga", 0.4846, 0.3104, 0.7919], ["O", 0.4643, 0.1831, 0.744], ["O", 0.7383, 0.6572, 0.3843], ["O", 0.4603, 0.1124, 0.6082], ["O", 0.6275, 0.8619, 0.4008], ["Al", 0.1436, 0.3968, 0.6513], ["O", 0.2539, 0.5809, 0.2844], ["O", 0.7141, 0.339, 0.3428], ["Ga", 0.0404, 0.1418, 0.4487], ["O", 0.2756, 0.1761, 0.3712], ["O", 0.6132, 0.058, 0.7922], ["Al", 0.3609, 0.4525, 0.805], ["Al", 0.5038, 0.7757, 0.449], ["Al", 0.3356, 0.879, 0.3412], ["O", 0.0397, 0.5709, 0.7806], ["O", 0.0433, 0.1276, 0.5176], ["Ga", 0.162, 0.0783, 0.5499], ["Al", 0.1687, 0.5466, 0.7641], ["Al", 0.992, 0.6485, 0.7376], ["O", 0.3343, 0.6852, 0.7496], ["O", 0.6981, 0.2044, 0.5241], ["O", 0.0956, 0.2286, 0.6822], ["O", 0.3612, 0.3283, 0.8417], ["O", 0.0608, 0.9295, 0.3346], ["Al", 0.0023, 0.8536, 0.4767], ["Al", 0.3053, 0.3839, 0.5743], ["O", 0.781, 0.425, 0.6089], ["O", 0.3008, 0.9147, 0.7719], ["O", 0.3939, 0.6111, 0.4261], ["Al", 0.6899, 0.4814, 0.3605], ["Ga", 0.9567, 0.1883, 0.563], ["O", 0.9824, 0.624, 0.3167], ["O", 0.384, 0.3755, 0.4511], ["O", 0.8367, 0.562, 0.7034], ["Al", 0.4273, 0.4135, 0.6854], ["O", 0.5252, 0.6228, 0.6963], ["O", 0.6087, 0.8681, 0.733], ["O", 0.3461, 0.2329, 0.6649], ["O", 0.5054, 0.6174, 0.8056], ["Al", 0.7247, 0.4137, 0.6708], ["Al", 0.5321, 0.5086, 0.2939], ["O", 0.3478, 0.0153, 0.5047], ["O", 0.9948, 0.6913, 0.6093], ["Ga", 0.1076, 0.3255, 0.3651], ["Al", 0.0008, 0.0761, 0.8184], ["Al", 0.7814, 0.9236, 0.493], ["Ga", 0.3104, 0.8337, 0.5248], ["O", 0.2141, 0.8132, 0.2937], ["O", 0.1401, 0.7201, 0.6948], ["Al", 0.3166, 0.8174, 0.7164], ["O", 0.5269, 0.653, 0.3199], ["O", 0.5147, 0.4122, 0.3492], ["Al", 0.72, 0.0163, 0.7606], ["O", 0.2802, 0.7078, 0.3614], ["O", 0.212, 0.1199, 0.9156], ["Al", 0.3729, 0.3387, 0.3858], ["O", 0.5718, 0.1572, 0.4219], ["Ga", 0.6191, 0.6543, 0.5477], ["O", 0.7908, 0.6963, 0.574], ["O", 0.9503, 0.7688, 0.2453], ["Ga", 0.9036, 0.8676, 0.7354], ["O", 0.6008, 0.4642, 0.6715], ["Al", 0.4487, 0.6617, 0.646], ["O", 0.1491, 0.0534, 0.8152], ["O", 0.9563, 0.6911, 0.4525], ["O", 0.974, 0.3506, 0.5327], ["O", 0.1288, 0.3092, 0.5928], ["O", 0.9414, 0.0302, 0.879], ["O", 0.8269, 0.1543, 0.7167], ["O", 0.2736, 0.4812, 0.5244], ["O", 0.6079, 0.7986, 0.5021], ["O", 0.546, 0.2858, 0.5041], ["Ga", 0.6772, 0.7611, 0.3577], ["O", 0.1322, 0.5328, 0.6129], ["O", 0.31, 0.2449, 0.5458], ["Ga", 0.8713, 0.3569, 0.3705], ["O", 0.8495, 0.0523, 0.447], ["O", 0.8688, 0.9849, 0.7734], ["O", 0.0866, 0.0016, 0.439], ["Al", 0.7889, 0.0259, 0.3845], ["O", 0.7378, 0.7083, 0.7554], ["Ga", 0.9835, 0.5526, 0.4742], ["Al", 0.1777, 0.0128, 0.3843], ["Al", 0.4654, 0.0623, 0.7885], ["Al", 0.7658, 0.6312, 0.4485], ["H", 0.0108, 0.0679, 0.2305], ["H", 0.9046, 0.4761, 0.1994], ["H", 0.2447, 0.5115, 0.2615], ["H", 0.3911, 0.366, 0.2292], ["H", 0.8728, 0.9355, 0.8813], ["H", 0.1144, 0.078, 0.9126], ["H", 0.1315, 0.3581, 0.809], ["H", 0.8177, 0.6926, 0.8787]]}, "structure_after_r2scan": {"lattice_angstrom": [[11.424, 0.0, 0.0], [-5.712, 9.894, 0.0], [0.0, 0.0, 26.711]], "sites_fractional": [["W", 0.1687, 0.6279, 0.0745], ["Se", 0.8353, 0.2948, 0.0117], ["Se", 0.8349, 0.293, 0.1359], ["W", 0.3347, 0.9612, 0.0746], ["Se", 0.0021, 0.6285, 0.012], ["Se", 0.0025, 0.629, 0.1368], ["W", 0.1688, 0.1269, 0.0741], ["Se", 0.8355, 0.7946, 0.0115], ["Se", 0.8343, 0.7955, 0.1367], ["W", 0.3357, 0.4619, 0.0746], ["Se", 0.0028, 0.1281, 0.0115], ["Se", 0.0017, 0.1274, 0.1361], ["W", 0.5021, 0.7948, 0.0741], ["Se", 0.1695, 0.4619, 0.0118], ["Se", 0.1686, 0.4612, 0.1371], ["W", 0.5025, 0.2949, 0.0745], ["Se", 0.1679, 0.9597, 0.0121], ["Se", 0.1681, 0.961, 0.1374], ["W", 0.6685, 0.6285, 0.0742], ["Se", 0.3357, 0.2951, 0.012], ["Se", 0.3348, 0.2936, 0.1364], ["W", 0.8346, 0.9612, 0.0738], ["Se", 0.5017, 0.6277, 0.0116], ["Se", 0.5025, 0.6291, 0.1369], ["W", 0.6675, 0.1271, 0.0739], ["Se", 0.3349, 0.7947, 0.0119], ["Se", 0.3356, 0.7946, 0.137], ["W", 0.8356, 0.4618, 0.0743], ["Se", 0.5006, 0.1278, 0.0116], ["Se", 0.502, 0.1278, 0.1369], ["W", 0.0015, 0.7949, 0.0747], ["Se", 0.6688, 0.4615, 0.0119], ["Se", 0.6695, 0.4626, 0.1371], ["W", 0.0029, 0.295, 0.074], ["Se", 0.6681, 0.9611, 0.0112], ["Se", 0.6685, 0.9613, 0.1366], ["Al", 0.4828, 0.3993, 0.5029], ["O", 0.6331, 0.4619, 0.8008], ["Al", 0.1444, 0.6977, 0.6266], ["Al", 0.7342, 0.1547, 0.659], ["Al", 0.2873, 0.4645, 0.4571], ["O", 0.0379, 0.1422, 0.2671], ["O", 0.7735, 0.1665, 0.3611], ["O", 0.5648, 0.7396, 0.5951], ["Al", 0.7084, 0.6383, 0.6937], ["Al", 0.6151, 0.1609, 0.3548], ["O", 0.8076, 0.9329, 0.3322], ["Al", 0.8208, 0.3353, 0.5609], ["Al", 0.1629, 0.1283, 0.6684], ["O", 0.8897, 0.4471, 0.2455], ["O", 0.1267, 0.3348, 0.4338], ["Al", 0.2829, 0.156, 0.8575], ["O", 0.4809, 0.4808, 0.5606], ["O", 0.3688, 0.7624, 0.652], ["Al", 0.455, 0.1581, 0.6736], ["Al", 0.6648, 0.624, 0.8102], ["O", 0.8442, 0.8013, 0.6672], ["O", 0.0365, 0.2368, 0.7908], ["O", 0.2545, 0.8337, 0.5878], ["O", 0.8872, 0.3918, 0.4354], ["O", 0.0411, 0.4394, 0.3432], ["O", 0.7, 0.5452, 0.2904], ["O", 0.1457, 0.6328, 0.5067], ["O", 0.6136, 0.9987, 0.6353], ["Ga", 0.6934, 0.3161, 0.4624], ["O", 0.8487, 0.4926, 0.5211], ["Ga", 0.9543, 0.8397, 0.6078], ["O", 0.287, 0.4222, 0.3528], ["O", 0.4924, 0.013, 0.3298], ["O", 0.2104, 0.4659, 0.8073], ["O", 0.8316, 0.8155, 0.47], ["O", 0.0629, 0.8987, 0.5342], ["O", 0.6483, 0.2433, 0.6753], ["O", 0.0009, 0.7974, 0.7643], ["O", 0.4221, 0.1457, 0.8341], ["Al", 0.4258, 0.9386, 0.6199], ["Al", 0.9794, 0.0314, 0.3152], ["Ga", 0.4102, 0.0122, 0.439], ["Al", 0.8459, 0.5837, 0.5738], ["Ga", 0.3594, 0.6082, 0.3447], ["O", 0.3769, 0.3883, 0.7459], ["O", 0.4119, 0.4494, 0.2456], ["O", 0.851, 0.2348, 0.609], ["Al", 0.159, 0.9503, 0.7677], ["O", 0.6266, 0.5692, 0.4876], ["O", 0.8034, 0.0036, 0.5513], ["O", 0.2736, 0.9392, 0.3907], ["O", 0.0023, 0.1437, 0.3674], ["Al", 0.001, 0.251, 0.7287], ["O", 0.7537, 0.7239, 0.8604], ["O", 0.7112, 0.4641, 0.4234], ["Al", 0.1301, 0.4939, 0.5456], ["Al", 0.0506, 0.8023, 0.2949], ["O", 0.3847, 0.9783, 0.6803], ["O", 0.0832, 0.0277, 0.6134], ["Ga", 0.5075, 0.1411, 0.5405], ["O", 0.4008, 0.8503, 0.4586], ["Al", 0.1326, 0.6206, 0.3147], ["O", 0.093, 0.43, 0.7098], ["O", 0.3297, 0.4753, 0.6382], ["Ga", 0.857, 0.5815, 0.2588], ["O", 0.1054, 0.0089, 0.7154], ["Al", 0.5015, 0.7106, 0.7492], ["O", 0.4854, 0.9316, 0.5541], ["Ga", 0.6315, 0.9211, 0.5776], ["Ga", 0.4786, 0.3105, 0.7906], ["O", 0.4621, 0.1872, 0.7412], ["O", 0.7389, 0.6631, 0.3808], ["O", 0.4577, 0.1156, 0.6053], ["O", 0.6258, 0.8661, 0.3975], ["Al", 0.1411, 0.4004, 0.6487], ["O", 0.2483, 0.5822, 0.282], ["O", 0.7099, 0.341, 0.3409], ["Ga", 0.0375, 0.1459, 0.4458], ["O", 0.2766, 0.1806, 0.3702], ["O", 0.6112, 0.0626, 0.7884], ["Al", 0.3568, 0.4539, 0.8033], ["Al", 0.5023, 0.7796, 0.4458], ["Al", 0.3324, 0.8806, 0.3383], ["O", 0.0378, 0.575, 0.7779], ["O", 0.0399, 0.1307, 0.5148], ["Ga", 0.1581, 0.0815, 0.5477], ["Al", 0.1659, 0.5498, 0.7616], ["Al", 0.9898, 0.6528, 0.7353], ["O", 0.3311, 0.6886, 0.7465], ["O", 0.6945, 0.209, 0.5217], ["O", 0.0921, 0.2315, 0.679], ["O", 0.3539, 0.3277, 0.8397], ["O", 0.0609, 0.9379, 0.3312], ["Al", 0.0006, 0.8571, 0.4741], ["Al", 0.3032, 0.3871, 0.5718], ["O", 0.7788, 0.4295, 0.6064], ["O", 0.2973, 0.9179, 0.7692], ["O", 0.3926, 0.6153, 0.4235], ["Al", 0.6896, 0.486, 0.3576], ["Ga", 0.9546, 0.1927, 0.5604], ["O", 0.9798, 0.6305, 0.321], ["O", 0.3816, 0.3811, 0.4487], ["O", 0.8345, 0.5653, 0.7011], ["Al", 0.4246, 0.4169, 0.6834], ["O", 0.522, 0.6255, 0.6938], ["O", 0.6068, 0.8701, 0.7306], ["O", 0.3434, 0.2366, 0.6624], ["O", 0.501, 0.6193, 0.8031], ["Al", 0.7226, 0.4173, 0.6685], ["Al", 0.5313, 0.5102, 0.2908], ["O", 0.3459, 0.0184, 0.5018], ["O", 0.9928, 0.6956, 0.6065], ["Ga", 0.106, 0.3287, 0.3624], ["Al", 0.9975, 0.0802, 0.8171], ["Al", 0.7801, 0.9274, 0.4907], ["Ga", 0.3086, 0.8373, 0.5222], ["O", 0.2083, 0.814, 0.2918], ["O", 0.1373, 0.7247, 0.692], ["Al", 0.3133, 0.8214, 0.7139], ["O", 0.5267, 0.6564, 0.3164], ["O", 0.5148, 0.4199, 0.3478], ["Al", 0.718, 0.0186, 0.7582], ["O", 0.2803, 0.7109, 0.3584], ["O", 0.2158, 0.1144, 0.9162], ["Al", 0.3722, 0.3441, 0.3836], ["O", 0.5705, 0.1598, 0.4193], ["Ga", 0.617, 0.6584, 0.545], ["O", 0.7884, 0.7006, 0.5716], ["O", 0.9438, 0.7607, 0.2447], ["Ga", 0.9002, 0.8701, 0.734], ["O", 0.5982, 0.4674, 0.6693], ["Al", 0.4464, 0.6658, 0.6437], ["O", 0.1448, 0.0559, 0.8139], ["O", 0.9539, 0.6944, 0.4502], ["O", 0.9714, 0.3547, 0.5301], ["O", 0.1264, 0.3143, 0.5899], ["O", 0.9382, 0.0413, 0.8774], ["O", 0.8244, 0.1558, 0.7136], ["O", 0.2714, 0.4853, 0.5219], ["O", 0.6062, 0.8032, 0.4992], ["O", 0.5423, 0.2899, 0.5003], ["Ga", 0.6762, 0.766, 0.3542], ["O", 0.13, 0.5372, 0.6102], ["O", 0.3068, 0.2475, 0.5436], ["Ga", 0.8689, 0.3611, 0.3671], ["O", 0.8454, 0.0556, 0.4449], ["O", 0.8656, 0.9878, 0.7715], ["O", 0.0844, 0.0048, 0.4363], ["Al", 0.7877, 0.0301, 0.3821], ["O", 0.7342, 0.7104, 0.7531], ["Ga", 0.9807, 0.5552, 0.4714], ["Al", 0.1762, 0.0168, 0.3817], ["Al", 0.4626, 0.0655, 0.7856], ["Al", 0.7645, 0.6362, 0.4453], ["H", 0.0276, 0.1272, 0.2316], ["H", 0.8636, 0.4043, 0.213], ["H", 0.2375, 0.5156, 0.2574], ["H", 0.3823, 0.3694, 0.2258], ["H", 0.8676, 0.9484, 0.882], ["H", 0.1187, 0.0762, 0.916], ["H", 0.1289, 0.3628, 0.8067], ["H", 0.799, 0.6938, 0.8827]]}, "definitions": "The barrier for holes is the channel's valence edge less the insulator's, and that for electrons is the insulator's conduction edge less the channel's. By our own rule, the glass's valence edge passes over one filled level for every 20 anions, which in oxides usually puts it 0.2 to 0.7 eV under the highest, and with nitrogen can put it further. Its conduction edge passes over up to as many empty levels that are spread over fewer than ten atoms.", "run_times": ["r²SCAN and HSE06 on the channel in our DFT code, 2 runs (3 to 12 atoms): 24 to 45 s each on 16 vCPUs (AMD EPYC, Intel Xeon).", "melt, quench and vibrations of the glass with PET-MAD, 6 runs (125 atoms): 1,809 to 3,033 s each on 4 vCPUs (AMD EPYC, Intel Xeon).", "r²SCAN relaxation of the glass in our DFT code, 6 runs (125 atoms): 130 to 569 s each on 16 vCPUs (AMD EPYC).", "levels of the glass in our DFT code, once with HSE06 and twice with dielectric-dependent PBE0, 6 runs (125 atoms): 205 to 572 s each on 16 vCPUs (AMD EPYC, Intel Xeon).", "melt and quench of the film with PET-MAD, 16 runs (162 atoms): 1,930 to 3,237 s each on 4 vCPUs (AMD EPYC).", "relaxation of the sheet on the film with PET-MAD and D3, 16 runs (198 atoms): 364 to 980 s each on 4 vCPUs (AMD EPYC).", "r²SCAN+rVV10 relaxation of the stack in our DFT code, 16 runs (198 atoms): 70 to 210 s each on 16 vCPUs (AMD EPYC, Intel Xeon)."]}